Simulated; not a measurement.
{"material": "amorphous SiO₂/largely crystalline HfO₂ with an oxide layer of Eu", "family": "dipole layers between amorphous silica and largely crystalline hafnia", "design": {"dopant": "Eu", "codopant": null, "share": 50}, "added_cations_1e14_per_cm2": {"Eu": 7.26}, "method": "Learned potentials made this structure. NEP89 quenched the two films, and PET-MAD relaxed them, and then, with every mass set to 25 u, melted the middle of the stack at 5000 K, held it at 3200 K for 4.5 ps, cooled it to 1400 K in 9 ps and then to 100 K, and relaxed it. r²SCAN in VASP at 420 eV (PAW, Γ point, dipole correction) then relaxed it for up to 12 steps, towards 0.12 eV/Å. Atoms tagged 0 stayed where the potentials put them, and those tagged 2 moved as one body. A threshold shift is the vacuum step of a blank, which is the same stack with a layer of HfO₂, less this stack's. The learned potential is poor for open 4f shells, so it melted Y in place of Eu, and only the DFT relaxation tells the two apart. There Eu is trivalent, with its 4f electrons held in the core, so their levels are left out of the gap. Our DFT code has no PAW file of Eu, Gd or Yb with 4f in the core, so VASP calculated these cells. The undoped ones are our DFT code's.", "check_against_measurements": "This method missed its check: for six elements, differences between mean shifts were 0.32 V off, where 0.25 was allowed and predicting no change gives 0.44. That supports a large change's direction, and not its size. The other quantities are unchecked. No measured shift was compared for Eu.", "limits": "There is no silicon channel, gate metal or fixed charge, and the layer was put at the interface by hand. The potentials have no explicit long-range electrostatics. PET-MAD's energies favour large dipoles more than r²SCAN's do, so it probably exaggerates differences between layers. The slab's free faces can set its gap. The melt's height is fixed by an assumed volume for each oxide, which the added thickness mostly repeats.", "note": "This is one small glass. Its step scatters from glass to glass by 0.6 to 1.2 V, depending on the layer, so only the mean of many is a prediction. A state's shares are of its weight inside VASP's PAW spheres, and another division would give other shares.", "zero_of_the_shifts": "The blank only adds HfO₂ to HfO₂, which should shift nothing, yet its vacuum step lies 0.26 ± 0.05 V from that of the stack with no layer, for an unknown cause. So the zero of these shifts is unsure by about that much, and those from the blank were mostly more negative than the measured ones.", "threshold_shift_of_all_cells_V": {"mean": -0.406, "standard_error": 0.071, "cells": 128, "mean_from_the_stack_with_no_layer": -0.141}, "r2SCAN": {"vacuum_step_hafnia_less_silica_eV": 0.866, "slab_gap_eV": 1.33, "highest_filled_state_shares": {"O": 0.93, "Si": 0.0, "Hf": 0.07, "Eu": 0.0}, "lowest_empty_state_shares": {"O": 0.54, "Si": 0.46, "Hf": 0.0, "Eu": 0.0}, "threshold_shift_V": -2.218, "largest_force_left_eV_per_angstrom": 0.231, "dopants": {"Eu": {"effective_coordination_number": 5.72, "oxygen_bond_angstrom": 2.32, "share_of_its_oxygens_on_Si": 0.53, "share_of_its_oxygens_on_Hf": 0.71}}, "Si_O_Si_bridges": 38, "oxygens_on_one_Si": 19, "O_O_bonds": 0}, "structure_from_the_learned_potentials": {"cell_angstrom": [10.5, 10.5, 29.0], "elements": "O O O O Si O O Si O Si O Si O O O O O Si Si O O Si Si Si O Si O O O Si O O O Si Si O O O Si O Si O O Si O Si O O Si O O O O O Si O O O O O O Si O Si Si O O O Si O O Si O O Hf O O O O O Hf O Hf Hf O O O Hf Hf O Hf Hf O O Hf Hf O O O O O O O O O Hf O O Hf Hf O O O O O O O Hf O O O Hf Hf Hf O Hf Hf O O O Hf O O O Hf O O O Hf O Hf O Hf O O O O O O Eu O O Eu O Eu Eu Eu O O Eu Eu O O Eu", "tags": "11101010110011101010101001111111010100000111000000000001100111001111000111221212221211212222211111112212122121221211212111211122221221122111212211111111111111111111", "positions_angstrom": [[0.453, 8.362, 13.591], [7.564, 8.22, 9.672], [9.862, 2.391, 12.073], [5.884, 2.443, 5.529], [0.788, 1.788, 11.631], [0.564, 1.267, 5.444], [7.318, 2.574, 12.364], [8.22, 1.629, 8.329], [9.008, 6.047, 9.158], [2.144, 5.694, 10.269], [4.979, 0.571, 7.294], [3.121, 4.092, 7.712], [5.914, 9.055, 11.637], [0.892, 0.279, 12.273], [1.818, 5.508, 14.326], [8.508, 2.124, 5.29], [1.981, 1.012, 17.489], [9.2, 8.319, 5.906], [0.2, 9.958, 13.575], [8.0, 7.351, 5.3], [5.666, 1.114, 9.768], [5.835, 0.018, 8.548], [6.04, 8.151, 10.276], [1.862, 1.843, 8.806], [3.276, 1.653, 5.66], [2.698, 7.619, 8.312], [8.426, 2.031, 9.873], [2.984, 5.083, 8.991], [9.601, 5.798, 14.715], [0.596, 5.638, 15.387], [8.536, 4.422, 11.043], [2.273, 7.337, 9.79], [7.012, 6.582, 7.577], [9.544, 5.687, 10.638], [3.934, 6.487, 6.199], [3.603, 9.258, 13.247], [9.583, 1.3, 7.526], [5.411, 6.386, 5.504], [4.66, 1.943, 6.479], [0.157, 7.94, 5.257], [6.974, 6.236, 5.976], [1.201, 10.448, 14.77], [3.222, 1.825, 9.68], [8.492, 2.8, 11.306], [1.915, 0.639, 7.715], [9.534, 1.0, 5.922], [1.792, 3.168, 7.844], [2.84, 7.321, 5.34], [8.152, 7.243, 8.538], [7.395, 0.229, 8.141], [2.162, 9.77, 5.454], [4.149, 7.168, 7.64], [7.429, 4.682, 5.658], [3.195, 5.057, 6.424], [1.643, 8.293, 5.837], [4.291, 0.742, 11.914], [5.615, 6.653, 10.539], [9.048, 9.944, 5.655], [7.467, 2.858, 7.571], [9.39, 6.838, 11.685], [4.734, 3.277, 11.336], [4.956, 9.884, 12.636], [4.41, 3.12, 7.568], [1.981, 0.748, 6.069], [4.518, 1.84, 10.677], [0.759, 1.755, 9.989], [5.275, 9.082, 9.084], [1.969, 2.607, 12.389], [7.337, 3.072, 5.963], [9.196, 7.953, 7.509], [1.437, 8.235, 7.434], [3.058, 10.38, 17.348], [6.676, 4.074, 15.272], [0.363, 8.742, 19.967], [2.318, 0.482, 23.315], [0.565, 6.88, 23.739], [4.741, 5.5, 16.658], [2.321, 9.728, 21.731], [7.283, 0.43, 19.212], [5.818, 9.736, 21.727], [9.317, 0.483, 23.313], [5.818, 7.209, 21.928], [9.171, 9.947, 19.562], [5.818, 0.486, 23.312], [7.576, 8.511, 20.034], [8.82, 3.691, 17.88], [5.818, 1.959, 21.922], [5.737, 9.432, 15.868], [7.569, 8.322, 22.211], [7.568, 4.44, 23.684], [5.818, 5.735, 23.316], [0.569, 3.068, 22.213], [4.069, 4.439, 23.688], [0.556, 3.701, 19.779], [7.829, 7.254, 18.268], [8.521, 4.404, 15.945], [9.247, 8.733, 17.911], [8.744, 2.33, 15.831], [4.399, 10.496, 18.26], [7.661, 3.211, 20.148], [0.568, 4.438, 23.684], [9.318, 7.204, 21.918], [0.292, 4.284, 16.207], [7.571, 6.882, 23.738], [2.367, 8.854, 17.441], [7.569, 3.072, 22.21], [2.318, 7.201, 21.925], [9.704, 6.3, 18.664], [4.067, 8.32, 22.215], [9.133, 4.607, 19.646], [7.568, 9.69, 23.686], [0.566, 9.688, 23.682], [7.564, 6.126, 16.621], [2.318, 1.951, 21.923], [6.062, 2.955, 18.004], [6.856, 0.588, 16.326], [4.066, 6.881, 23.743], [5.844, 4.164, 19.644], [9.319, 1.954, 21.924], [7.305, 5.698, 19.455], [0.944, 6.995, 16.23], [2.608, 4.557, 19.563], [4.067, 3.072, 22.213], [3.015, 4.334, 13.268], [7.126, 6.121, 13.411], [5.696, 9.617, 19.556], [2.318, 5.732, 23.316], [5.817, 4.487, 21.729], [4.067, 1.631, 23.739], [4.069, 9.69, 23.688], [5.948, 6.204, 15.125], [7.567, 1.633, 23.737], [9.316, 9.732, 21.728], [4.089, 3.191, 20.156], [7.744, 1.788, 17.757], [9.319, 4.481, 21.727], [0.568, 1.629, 23.742], [2.021, 6.407, 18.874], [0.664, 7.709, 18.275], [9.619, 1.107, 18.513], [9.318, 5.734, 23.31], [4.426, 5.539, 19.352], [0.569, 8.318, 22.21], [2.32, 4.48, 21.732], [6.96, 8.166, 15.022], [5.81, 10.472, 13.901], [2.877, 5.482, 11.622], [2.623, 3.687, 17.81], [4.298, 8.322, 20.034], [2.895, 0.974, 13.866], [0.604, 5.22, 10.335], [4.688, 5.286, 13.661], [4.475, 3.456, 16.536], [4.439, 7.782, 15.654], [4.032, 7.174, 18.025], [2.374, 8.352, 14.955], [8.742, 7.571, 13.604], [6.092, 8.422, 17.812], [3.718, 10.368, 15.803], [7.677, 1.309, 14.242], [6.109, 4.984, 11.928], [9.104, 10.2, 13.674], [3.483, 2.881, 14.639], [0.624, 2.622, 17.665]]}, "structure_after_r2SCAN": {"cell_angstrom": [10.5, 10.5, 29.0], "elements": "O O O O Si O O Si O Si O Si O O O O O Si Si O O Si Si Si O Si O O O Si O O O Si Si O O O Si O Si O O Si O Si O O Si O O O O O Si O O O O O O Si O Si Si O O O Si O O Si O O Hf O O O O O Hf O Hf Hf O O O Hf Hf O Hf Hf O O Hf Hf O O O O O O O O O Hf O O Hf Hf O O O O O O O Hf O O O Hf Hf Hf O Hf Hf O O O Hf O O O Hf O O O Hf O Hf O Hf O O O O O O Eu O O Eu O Eu Eu Eu O O Eu Eu O O Eu", "tags": "11101010110011101010101001111111010100000111000000000001100111001111000111221212221211212222211111112212122121221211212111211122221221122111212211111111111111111111", "positions_angstrom": [[0.588, 8.231, 13.497], [7.599, 8.257, 9.635], [9.83, 2.184, 12.108], [5.884, 2.443, 5.529], [0.786, 1.659, 11.627], [0.564, 1.267, 5.444], [7.265, 2.576, 12.177], [8.22, 1.629, 8.329], [8.973, 5.999, 9.12], [2.229, 5.705, 10.276], [4.979, 0.571, 7.294], [3.121, 4.092, 7.712], [6.019, 8.971, 11.598], [0.951, 0.146, 12.239], [2.059, 5.292, 14.188], [8.508, 2.124, 5.29], [2.356, 0.655, 17.649], [9.2, 8.319, 5.906], [0.234, 9.811, 13.544], [8.0, 7.351, 5.3], [5.676, 1.148, 9.742], [5.835, 0.018, 8.548], [6.082, 8.107, 10.229], [1.862, 1.843, 8.806], [3.276, 1.653, 5.66], [2.722, 7.667, 8.323], [8.49, 2.013, 9.84], [3.039, 5.07, 8.99], [9.809, 5.41, 14.464], [0.781, 5.286, 15.181], [8.74, 4.355, 11.026], [2.338, 7.346, 9.8], [7.012, 6.582, 7.577], [9.62, 5.682, 10.576], [3.934, 6.487, 6.199], [3.665, 9.014, 13.092], [9.583, 1.3, 7.526], [5.411, 6.386, 5.504], [4.66, 1.943, 6.479], [0.157, 7.94, 5.257], [6.974, 6.236, 5.976], [1.157, 10.334, 14.783], [3.225, 1.789, 9.671], [8.556, 2.751, 11.276], [1.915, 0.639, 7.715], [9.534, 1.0, 5.922], [1.792, 3.168, 7.844], [2.84, 7.321, 5.34], [8.152, 7.243, 8.538], [7.395, 0.229, 8.141], [2.162, 9.77, 5.454], [4.149, 7.168, 7.64], [7.429, 4.682, 5.658], [3.195, 5.057, 6.424], [1.643, 8.293, 5.837], [4.324, 0.57, 11.838], [5.703, 6.591, 10.431], [9.048, 9.944, 5.655], [7.467, 2.858, 7.571], [9.422, 6.869, 11.57], [4.592, 3.171, 11.457], [5.008, 9.726, 12.592], [4.41, 3.12, 7.568], [1.981, 0.748, 6.069], [4.496, 1.753, 10.699], [0.756, 1.703, 9.979], [5.286, 9.077, 9.073], [1.957, 2.511, 12.335], [7.337, 3.072, 5.963], [9.196, 7.953, 7.509], [1.437, 8.235, 7.434], [3.237, 9.944, 17.233], [7.086, 3.377, 14.99], [0.593, 8.326, 19.804], [2.578, 0.059, 23.135], [0.826, 6.457, 23.559], [5.138, 5.165, 16.528], [2.582, 9.306, 21.551], [7.508, 0.015, 19.053], [6.079, 9.313, 21.547], [9.577, 0.06, 23.133], [6.078, 6.786, 21.748], [9.42, 9.521, 19.409], [6.078, 0.063, 23.131], [7.837, 8.08, 19.866], [9.044, 3.353, 17.718], [6.078, 1.536, 21.741], [5.821, 9.245, 15.861], [7.829, 7.9, 22.031], [7.829, 4.017, 23.504], [6.078, 5.312, 23.136], [0.83, 2.645, 22.033], [4.33, 4.016, 23.508], [0.786, 3.29, 19.602], [8.082, 6.812, 18.069], [8.783, 4.0, 15.761], [9.477, 8.319, 17.76], [9.116, 1.875, 15.82], [4.742, 9.787, 17.87], [7.912, 2.799, 19.962], [0.828, 4.015, 23.504], [9.579, 6.781, 21.738], [0.506, 3.895, 15.947], [7.831, 6.46, 23.558], [2.465, 8.472, 17.282], [7.829, 2.649, 22.03], [2.578, 6.778, 21.745], [9.929, 5.879, 18.512], [4.327, 7.898, 22.035], [9.382, 4.201, 19.494], [7.829, 9.267, 23.506], [0.827, 9.265, 23.502], [7.829, 5.742, 16.364], [2.578, 1.528, 21.743], [6.32, 2.601, 17.872], [6.965, 0.356, 16.251], [4.326, 6.458, 23.563], [6.078, 3.79, 19.499], [9.58, 1.531, 21.743], [7.542, 5.288, 19.261], [1.026, 6.621, 16.093], [2.827, 4.129, 19.399], [4.328, 2.649, 22.033], [3.255, 4.096, 13.099], [7.293, 5.886, 13.382], [6.044, 9.133, 19.408], [2.578, 5.309, 23.136], [6.078, 4.064, 21.549], [4.328, 1.208, 23.559], [4.33, 9.266, 23.508], [6.101, 6.086, 15.032], [7.827, 1.21, 23.556], [9.576, 9.309, 21.548], [4.334, 2.777, 19.972], [7.997, 1.451, 17.684], [9.579, 4.058, 21.547], [0.828, 1.206, 23.562], [2.209, 5.983, 18.738], [0.859, 7.278, 18.135], [9.842, 0.705, 18.426], [9.578, 5.311, 23.13], [4.626, 5.117, 19.204], [0.829, 7.894, 22.03], [2.581, 4.057, 21.552], [7.062, 7.988, 14.974], [5.808, 10.303, 13.886], [2.967, 5.452, 11.612], [2.826, 3.359, 17.602], [4.553, 7.952, 19.888], [2.902, 0.753, 13.81], [0.68, 5.262, 10.248], [4.869, 5.099, 13.612], [4.693, 3.1, 16.416], [4.607, 7.496, 15.546], [4.227, 6.825, 17.922], [2.486, 8.0, 14.817], [8.886, 7.403, 13.636], [6.407, 7.964, 17.669], [3.753, 10.046, 15.647], [7.694, 1.253, 14.208], [6.261, 4.842, 11.837], [9.141, 9.996, 13.581], [3.67, 2.667, 14.466], [0.813, 2.18, 17.436]]}, "run_times": ["melt and quench of 2 cells with the learned potential PET-MAD, 64 runs (164 atoms): 2,331 to 5,099 s each on 4 vCPUs (AMD EPYC, Intel Xeon).", "r²SCAN relaxation in VASP, 128 runs (164 atoms): 930 to 4,250 s each on 16 vCPUs (AMD EPYC, Intel Xeon).", "HSE06 single point in VASP, 4 runs (164 atoms): 1,273 to 1,551 s each on 16 vCPUs (AMD EPYC)."]}